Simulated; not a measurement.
{"formula": "LiCuMgF6", "space_group": "P4_2nm", "property": "orbital make-up of the electronic states", "method": {"name": "r²SCAN, with Löwdin's projections of the states", "program": "our DFT code", "known_error": "In our tests on 61 crystals, our DFT code and VASP agreed within 0.05 eV on a centre and 1 point on a share nine times in ten, but another choice of orbitals often changes a share by 10 to 60% of itself, and typically moves a centre by 0.1 eV, or by 0.3 for an early metal's d and 0.7 for a metal's p."}, "notes": ["Our DFT code projects the states on free atoms' orbitals, made orthogonal by Löwdin's method, and our own script averages over energy, so counts and shares are approximate.", "A shell's centre is the mean energy of the middle 80% of its filled states, over all its element's atoms, and its marks are the means around their 10% and 90% points. Its count includes its share of the bonds, so a formally empty shell has one too.", "What a shell has below the lowest energy that is counted, as in the 2s bands of N, O and F, is left out, so its count can be short.", "Energies are from the valence-band top, and states are counted down to −12 eV. A shell may have gaps between its marks, so its centre is a mean and needn't be a level. Weight in a distant band can pull a mark far out, and the centre too.", "The shares of the highest filled and the lowest empty state are means over any states that are degenerate with them. Those within 0.3 eV can differ, since a flatter band nearby can outweigh that state.", "The rest of the states lies in shells that aren't named, such as most elements' outer s, or in no orbital, as between the atoms. Most metals' empty p shells aren't projected on, so their neighbours' counts and shares take in part of that weight.", "The remaining notes are on the crystal's structure and ground state.", "r²SCAN can choose the wrong magnetic order, or give one to a crystal that really has none."], "caution": "The crystal's structure or ground state is in some doubt; see the notes after the results.", "structure": {"cell": {"a": 4.578, "c": 8.925}, "sites": [["Li", "2a", 0, 0, 0], ["Cu", "2a", 0, 0, 0.3324], ["Mg", "2a", 0, 0, 0.6686], ["F", "4c", 0.1915, 0.1915, 0.4931], ["F", "4c", 0.1945, 0.1945, 0.1741], ["F", "4c", 0.2079, 0.2079, 0.8314]], "relaxed_in": "r²SCAN", "starting_structure": "a calculated one from the Alexandria database"}, "values": {"filled_shells": {"Cu 3d": {"electrons_per_atom": 8.7, "centre_eV": -3.02, "lower_mark_eV": -5.2, "upper_mark_eV": -0.5}, "F 2p": {"electrons_per_atom": 5.7, "centre_eV": -1.78, "lower_mark_eV": -3.9, "upper_mark_eV": -0.4}}, "shares_within_0.3_eV_of_the_valence_band_top_percent": {"F 2p": 76, "Cu 3d": 22, "the rest": 1}, "shares_within_0.3_eV_of_the_conduction_band_bottom_percent": {"Cu 3d": 58, "F 2p": 39, "the rest": 3}, "shares_of_the_highest_filled_state_percent": {"F 2p": 74, "Cu 3d": 25, "the rest": 2}, "shares_of_the_lowest_empty_state_percent": {"Cu 3d": 58, "F 2p": 38, "the rest": 3}}, "ground_state": {"method": "r²SCAN", "program": "our DFT code", "energy_above_hull_meV_per_atom": 0, "magnetic_order": "antiferromagnetic"}, "notes_on_the_results": {"notes": ["The remaining notes are on the crystal's structure and ground state.", "Without a U, the gap in r²SCAN of a compound with moments on an open d shell can be several times too narrow."]}, "run_times": {"this_property": ["Our DFT code, r²SCAN single point with density of states (36 atoms, 54 k-points, 504-point k-mesh for the density of states, spin-polarised): 5.2 min on 16 vCPUs (Intel Xeon)."]}}